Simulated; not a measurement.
{"formula": "Ti2MoPt", "space_group": "P4/mmm", "property": "orbital make-up of the electronic states", "method": {"name": "r²SCAN, with Löwdin's projections of the states", "program": "our DFT code", "known_error": "In our tests on 61 crystals, our DFT code and VASP agreed within 0.05 eV on a centre and 1 point on a share nine times in ten, but another choice of orbitals often changes a share by 10 to 60% of itself, and typically moves a centre by 0.1 eV, or by 0.3 for an early metal's d and 0.7 for a metal's p."}, "notes": ["Our DFT code projects the states on free atoms' orbitals, made orthogonal by Löwdin's method, and our own script averages over energy, so counts and shares are approximate.", "A shell's centre is the mean energy of the middle 80% of its filled states, over all its element's atoms, and its marks are the means around their 10% and 90% points. Its count includes its share of the bonds, so a formally empty shell has one too.", "Energies are from the Fermi level, and states are counted down to −12 eV, or −17 for Ti 3d and Mo 4d. A shell may have gaps between its marks, so its centre is a mean and needn't be a level. Weight in a distant band can pull a mark far out, and the centre too.", "Densities of states are of both spins, and are converged to about 5%, except beside narrow peaks and in dips. Those at the Fermi level are averaged over about 0.1 eV, so beside a steep edge they take in its tail.", "The rest of the states lies in shells that aren't named, such as most elements' outer s, or in no orbital, as between the atoms. Most metals' empty p shells aren't projected on, so their neighbours' counts and shares take in part of that weight.", "These states are calculated without spin–orbit coupling, which would split Pt 5d."], "structure": {"cell": {"a": 4.385, "c": 3.212}, "sites": [["Ti", "2e", 0, 0.5, 0.5], ["Mo", "1a", 0, 0, 0], ["Pt", "1c", 0.5, 0.5, 0]], "relaxed_in": "r²SCAN", "starting_structure": "a calculated one from the Open Quantum Materials Database"}, "values": {"filled_shells": {"Ti 3d": {"electrons_per_atom": 2.8, "centre_eV": -2.02, "lower_mark_eV": -4.8, "upper_mark_eV": -0.5}, "Mo 4d": {"electrons_per_atom": 5.6, "centre_eV": -1.69, "lower_mark_eV": -4.2, "upper_mark_eV": -0.5}, "Pt 5d": {"electrons_per_atom": 8.8, "centre_eV": -4.41, "lower_mark_eV": -5.3, "upper_mark_eV": -2.6}}, "states_at_the_fermi_level_per_eV_per_atom": 0.52, "mean_states_per_eV_per_atom_in_ranges_from_the_fermi_level": {"−1.5 to 0 eV": 1.09, "−0.3 to 0 eV": 0.69, "0 to 0.3 eV": 0.44, "0 to 1.5 eV": 0.9}, "shares_at_the_fermi_level_percent": {"Ti 3d": 42, "Mo 4d": 29, "Pt 5d": 9, "the rest": 20}, "states_at_the_fermi_level_per_eV_per_atom_of_its_element": {"Ti 3d": 0.44, "Mo 4d": 0.6, "Pt 5d": 0.18}}, "ground_state": {"method": "r²SCAN", "program": "our DFT code", "energy_above_hull_meV_per_atom": 30, "magnetic_order": "none"}, "notes_on_the_results": {"notes": ["Within 1.5 eV of the Fermi level the density of states, per eV and atom and averaged over about 0.1 eV, is highest (1.52) at −0.80 eV. It stays above half of that from −2.43 to −0.43 eV, which reaches beyond those 1.5 eV. Within 1.5 eV of the Fermi level it is lowest (0.41) at +0.20 eV.", "The remaining notes are on the crystal's structure and ground state.", "The crystal lies 30 meV per atom above another structure of this formula, one from the Materials Project in space group Fm-3m."]}, "run_times": {"this_property": ["Our DFT code, r²SCAN single point with density of states (4 atoms, 704 k-points, 4,500-point k-mesh for the density of states): 22 s on 4 vCPUs (AMD EPYC)."]}}